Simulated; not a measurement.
{"step": "SiH3N(CH3)2* → SiH2N(CH3)2* + H*", "covered_by": "Si*, 20 in the cell, or 12.6 a nm²", "face": "MnP-type RhSi(011)", "about": "Part of a network of reactions for the thermal atomic layer deposition of RhSi on itself. The slab was cut from the crystal at rev-vdW-DF2's lattice (a = 5.570, b = 3.107, c = 6.393 Å), and is 7.0 Å thick, with its lowest 50% of atoms held and Si outermost. In rev-vdW-DF2 it had the lowest surface energy of 38 endings of 9 low-index faces that aren't polar, each in its smallest cell, at chemical potentials midway between those of the film's equilibria with its two neighbouring solids. In rev-vdW-DF2's tests of this slab with Cl, CO and an adatom, a finer k-mesh than the energies' moved an energy of adsorption by up to 0.02 eV (1.2%), and more held layers by 0.05 eV (3.8%), where the percentages are of those energies' mean size. The film is taken to be this form of the crystal, though it may grow in another, or be amorphous.", "method": "Plane-wave PAW DFT in our DFT code. rev-vdW-DF2 made the structures and vibrations, from starts that learned potentials proposed, and r²SCAN+rVV10, optB88-vdW and RPBE are single points on those structures. optB88-vdW is close kin to rev-vdW-DF2, so their agreement shows little. RPBE has no dispersion, so it binds large fragments too weakly, to the slab and to each other. A star marks what is adsorbed. Energies are electronic, with no zero-point energy unless they say so. PET-MAD ran with D3 dispersion. The slab is Rh48Si48, with its lowest 48 atoms held, in a cell of 1.58 nm² by 27.5 Å, with a dipole correction. Its k-mesh is 2×2 shifted for structures and 2×2 shifted for energies, which are extrapolated from a Gaussian smearing of 0.2 eV. Each energy had a search for lower electronic states. rev-vdW-DF2's also tested for a magnet, and the other methods have spin only where it found one. In a bond or a structure the slab's atoms are marked (s) and the layer's (l), and z is from the slab's highest atom under the layer alone. Atoms count as bonded within 1.22 times the sum of their covalent radii plus 0.1 Å, and hollows of different stacking aren't told apart. Wavenumbers are with the slab held still, so by the reduced mass the stretch of a bond to one of its atoms is too low, by up to about half where that atom is much the lighter. The layer is held still too, so the stretch of a heavy atom's bond to one of its light atoms can be several times too low. The layer serves as the surface. Its atoms stay near their places in the lowest arrangement found in which all touch the slab, and none of the slab's moves by over about 1.8 Å. Each energy is taken against that layer alone. Whatever the equation names is added to the whole layer. Whether such a layer would form, or last at a process's temperature, isn't tested here. Each reactant and product is at its lowest found, in a cell of its own with the whole layer. But SiH3N(CH3)2* was sought by landing the free molecule, so a lower form may lie behind a barrier. A path may pass through such a form, and the values still count from the given one.", "the_layer_alone_in_rev-vdW-DF2": {"copies_by_their_bonds": {"Si to 2 Rh and 1 Si": 8, "Si to 1 Rh and 1 Si": 7, "Si to 1 Si": 3, "Si to 2 Rh": 1, "Si to 1 Rh and 2 Si": 1}, "contacts_of_bonding_length_between_copies": {"Si–Si": 27}}, "search": "The learned potential PET-MAD began 18 scans and 40 guesses with the bonds half made, and refined the lowest. DFT tried 2 of its lowest paths, and a lower one may exist. Moves between sites are taken to be faster than the step.", "known_errors": ["Against 15 barriers of small molecules on Ru, Rh, Ir and NiAl, derived from measurements (three are those of functionals that match molecular beams, one of them RPBE), the mean absolute error was 0.41 eV (46% of the mean size) in rev-vdW-DF2, 0.50 (55%) in r²SCAN+rVV10, 0.35 (39%) in optB88-vdW and 0.16 (18%) in RPBE. On average rev-vdW-DF2 put the 7 from the gas 0.56 eV (77%) too low, the 5 splittings on the surface 0.29 eV (31%) too low and the 3 recombinations 0.28 eV (22%) too high. In rev-vdW-DF2, 29 differences between them of over 0.2 eV (0.87 on average) were 58% off, and 86% had the right sign. So rev-vdW-DF2 missed our pass mark (0.2 eV and 25%, with differences under 50% off and 85% right in sign). RPBE met it. Trends between faces are barely tested. No measured case had a halogen, a precursor or a large ligand, or was on Mo or a silicide.", "That check is of clean faces. Among spectators only two values were checked, water's binding among O on Ru and CO's barrier to burning among O on Rh (with 0.44 of a layer, against the measured 0.5), and the mean absolute error was 0.18 eV (20% of the mean size) in rev-vdW-DF2, 0.33 (37%) in r²SCAN+rVV10, 0.18 (21%) in optB88-vdW and 0.27 (30%) in RPBE. These are too few for a pass.", "A lower arrangement may exist. A fragment that is no step's reactant has seldom had such a start.", "Of 161 random states and tops on covered faces, a search twice as long from another seed found one lower by over 0.1 eV for 29 (18%), by 1.12 eV at most, and only a higher one for 25. It found one for 1 of the 2 that had none.", "In 14 random cases with no spin in the narrower cells, VASP's r²SCAN+rVV10 gave the saddles' heights over their two ends within 0.008 eV of this program's on average (1.0% of their mean size), and 0.04 eV at worst."], "outcome": "The top is a saddle that was converged on DFT's forces, with a negative curvature along its mode. DFT relaxations from its two sides gave the structures before and after it. Those could stop at 0.05 eV/Å, so either may be a shelf and no true minimum.", "top_above_the_reactants_eV": {"covered": {"rev-vdW-DF2": 0.35, "r²SCAN+rVV10": 0.34, "optB88-vdW": 0.45, "RPBE": 0.47, "range": "0.13 eV, 32% of their mean size (0.11 eV without RPBE)"}, "clean": {"rev-vdW-DF2": 0.05, "r²SCAN+rVV10": 0.07, "optB88-vdW": 0.07, "RPBE": 0.07}}, "top_above_the_free_molecule_eV": {"covered": {"rev-vdW-DF2": -0.49, "r²SCAN+rVV10": -0.65, "optB88-vdW": -0.42, "RPBE": 0.81, "range": "1.46 eV, 246% of their mean size (0.23 eV without RPBE)", "signs": "differ, but only by RPBE's"}, "clean": {"rev-vdW-DF2": -1.71, "r²SCAN+rVV10": -1.92, "optB88-vdW": -1.63, "RPBE": -0.54}}, "rise_of_the_top_from_the_clean_face_eV": {"rev-vdW-DF2": 1.22, "r²SCAN+rVV10": 1.27, "optB88-vdW": 1.21, "RPBE": 1.35, "range": "0.14 eV, 11% of their mean size (0.06 eV without RPBE)", "signs": "agree"}, "rates": {"about": "By transition-state theory, at kT/h over the highest in free energy of the top and the two sides, with no tunnelling, diffusion or count of equivalent paths. Where two fragments meet, a constant is per site, and is to be multiplied by both coverages. The adsorbate's atoms vibrate harmonically on a rigid slab, with imaginary modes and those under 50 cm⁻¹ raised to that, which understates the entropy of what is loosely bound. They leave out the layer's own vibrations and the entropy of its arrangements. The products apart have no energy here, so no rise to them is counted.", "°C": [200, 300, 400], "forward": {"rev-vdW-DF2_zero_point_change_to_the_top_eV": -0.08, "rev-vdW-DF2_prefactor_over_the_top_at_300_°C_per_s": "6.6e+11", "log10_rate_constant_per_s": {"rev-vdW-DF2": [8.9, 9.4, 9.8], "r²SCAN+rVV10": [9.0, 9.5, 9.9], "optB88-vdW": [7.9, 8.6, 9.1], "RPBE": [7.6, 8.3, 8.9], "range": [1.4, 1.2, 1.0], "range_without_RPBE": [1.1, 0.9, 0.8]}}, "from_the_gas": {"about": "Of an ideal gas that is trapped at every collision, and then either leaves or takes this step, on 15 sites a nm².", "collisions_per_site_and_s_at_10_Pa": [9300.0, 8500.0, 7800.0], "log10_chance_per_collision": {"rev-vdW-DF2": [-1.0, -1.8, -2.4], "r²SCAN+rVV10": [-0.1, -0.5, -1.2], "optB88-vdW": [-1.7, -2.4, -2.9], "RPBE": [-14.8, -13.2, -12.0], "range": [14.7, 12.7, 10.8], "range_without_RPBE": [1.6, 1.9, 1.7]}}}, "in_rev-vdW-DF2": {"apart": {"SiH3N(CH3)2*": "N to 1 Si", "H*": "H to 1 Si"}, "along_the_path": {"before": {"eV_against_the_top_on_the_structures_mesh": -0.36, "parting_Si10–H13_Å": 1.49, "bonded": "N to 1 Si"}, "top": {"eV_against_the_top_on_the_structures_mesh": 0.0, "parting_Si10–H13_Å": 1.62, "bonded": "N to 1 Si; Si to 2 Si; H to 1 Si"}, "after": {"eV_against_the_top_on_the_structures_mesh": -0.47, "parting_Si10–H13_Å": 2.61, "bonded": "N to 1 Si; Si to 2 Si; H to 1 Si"}}, "at_the_top": {"bonds_to_the_slab_Å": {"N5–Si(l)": [1.95], "Si10–Si(l)": [2.82], "Si10–Si(s)": [2.88], "H13–Si(l)": [1.86]}, "own_bonds_Å": {"C1–N5": 1.49, "N5–C6": 1.49, "N5–Si10": 1.88, "Si10–H11": 1.51, "Si10–H12": 1.51, "Si10–H13": 1.62}, "bader_charge_e": -0.37, "bader_charges_e": {"C1": 0.27, "N5": -1.52, "C6": 0.26, "Si10": 2.28}, "work_function_eV": {"the_layer_alone": 4.66, "with_it": 4.11}, "wavenumbers_cm-1": "159i 105 111 147 200 202 233 252 288 318 421 446 519 569 597 766 790 875 972 1001 1078 1099 1152 1205 1270 1386 1412 1425 1429 1445 1448 2020 2041 2922 2926 3000 3001 3008 3019", "structure_Å": "C1 0.00 0.00 4.34; H2 1.01 -0.43 4.44; H3 -0.71 -0.80 4.09; H4 -0.30 0.47 5.29; N5 0.01 1.03 3.26; C6 0.97 2.11 3.62; H7 1.96 1.67 3.82; H8 1.05 2.83 2.80; H9 0.61 2.63 4.53; Si10 -1.70 1.71 2.89; H11 -2.07 2.40 4.18; H12 -2.55 0.46 2.94; H13 -1.38 3.09 2.11; Si(l) 0.29 0.29 1.49; Si(s) -1.43 1.24 0.06; Si(l) -2.14 4.40 1.02"}}, "notes": ["SiH3N(CH3)2* is bound differently on the clean face (N to 1 Si; Si to 1 Rh and 1 Si; H to 1 Rh), so the two faces' values are of unlike states.", "SiH3N(CH3)2* is taken as it lands from the gas, with no full bond from its Si to the slab. A form with one may be much lower, and may be the one in which it lands on another face.", "The two faces' tops are bound in unlike ways, so their difference includes a change of path.", "In RPBE the reactant lies above the free molecule at this structure, so barriers and rates from that state mean little there."], "doubts": ["Some of these results are doubtful; see the notes after them."], "notes_on_the_results": {"doubts": ["In rev-vdW-DF2 1 of 5 starts of SiH3N(CH3)2* on the clean face didn't stay as they were. The lowest of those became SiH2N(CH3)2* + H*, 0.16 eV below the given state, which may be short-lived.", "On PET-MAD 15 of 112 starts of SiH3N(CH3)2* on the clean face broke up, so it may split as it lands. Its state is only the lowest that stayed whole."]}, "run_times": ["a search for a fragment's layers with the learned potential PET-MAD (132 atoms): 6,828 s on 16 vCPUs (AMD EPYC).", "anneals by molecular dynamics, and relaxations with a learned potential, and not DFT (116 atoms): 104 s on one shared H100.", "relaxations with a learned potential, and not DFT (116 atoms): 1 s on one shared H100.", "rev-vdW-DF2 relaxation of a slab in our DFT code, 5 runs (116 atoms): 104 to 256 s each on 16 vCPUs (AMD EPYC, Intel Xeon).", "rev-vdW-DF2 single point on a slab in our DFT code, with a search for lower electronic states, 4 runs (116 to 129 atoms): 54 to 736 s each on 16 vCPUs (AMD EPYC, Intel Xeon).", "a search for a fragment's poses with the learned potential PET-MAD (129 atoms): 888 s on 16 vCPUs (AMD EPYC).", "a search for a step's saddles with the learned potential PET-MAD (129 atoms): 1,976 s on 16 vCPUs (AMD EPYC).", "rev-vdW-DF2 search for a saddle and its ends in our DFT code, with the learned potential PET-MAD choosing the steps (129 atoms): 1,779 s on 16 vCPUs (Intel Xeon).", "r²SCAN+rVV10 single point on a slab in our DFT code, with a search for lower electronic states, 2 runs (116 to 129 atoms): 153 to 192 s each on 16 vCPUs (AMD EPYC).", "optB88-vdW single point on a slab in our DFT code, with a search for lower electronic states, 2 runs (116 to 129 atoms): 74 to 109 s each on 16 vCPUs (Intel Xeon).", "RPBE single point on a slab in our DFT code, with a search for lower electronic states, 2 runs (116 to 129 atoms): 35 to 56 s each on 16 vCPUs (AMD EPYC, Intel Xeon).", "rev-vdW-DF2 force constants of an adsorbate by finite differences in our DFT code, 3 runs (129 atoms): 725 to 1,226 s each on 16 vCPUs (AMD EPYC, Intel Xeon)."]}